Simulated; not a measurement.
{"material": "amorphous SiO₂/largely crystalline HfO₂ with an oxide layer of 75% P and 25% Li", "family": "dipole layers between amorphous silica and largely crystalline hafnia", "design": {"dopant": "Li", "codopant": "P", "share": 75}, "added_cations_1e14_per_cm2": {"Li": 1.81, "P": 5.44}, "method": "Learned potentials made this structure. NEP89 quenched the two films, and PET-MAD relaxed them, and then, with every mass set to 25 u, melted the middle of the stack at 5000 K, held it at 3200 K for 4.5 ps, cooled it to 1400 K in 9 ps and then to 100 K, and relaxed it. r²SCAN at 500 eV (PAW, Γ point, dipole correction) then relaxed it for up to 12 steps, towards 0.12 eV/Å. Atoms tagged 0 stayed where the potentials put them, and those tagged 2 moved as one body. The undoped stacks' and crystalline oxides' values were calculated beforehand in the DFT code, with the same PAW files. A threshold shift is the vacuum step of a blank, which is the same stack with a layer of HfO₂, less this stack's. In trials with P alone, no chain of bonds joined the silica to the hafnia in 3 of 16 cells. The shift of such a cell is that of two separate faces with the oxide between them, and not of a bonded gate stack.", "check_against_measurements": "This method missed its check: for six elements, differences between mean shifts were 0.32 V off, where 0.25 was allowed and predicting no change gives 0.44. That supports a large change's direction, and not its size. The other quantities are unchecked. No measured shift was compared for Li. No measured shift was compared for P.", "limits": "There is no silicon channel, gate metal or fixed charge, and the layer was put at the interface by hand. The potentials have no explicit long-range electrostatics. PET-MAD's energies favour large dipoles more than r²SCAN's do, so it probably exaggerates differences between layers. The slab's free faces can set its gap. The melt's height is fixed by an assumed volume for each oxide, which the added thickness mostly repeats.", "note": "This is one small glass. Its step scatters from glass to glass by 0.6 to 1.2 V, depending on the layer, so only the mean of many is a prediction. A state's shares are as the DFT code divides it among the atoms, and another division would give other shares.", "zero_of_the_shifts": "The blank only adds HfO₂ to HfO₂, which should shift nothing, yet its vacuum step lies 0.26 ± 0.05 V from that of the stack with no layer, for an unknown cause. So the zero of these shifts is unsure by about that much, and those from the blank were mostly more negative than the measured ones.", "threshold_shift_of_all_cells_V": {"mean": -0.681, "standard_error": 0.123, "cells": 127, "mean_from_the_stack_with_no_layer": -0.417}, "r2SCAN": {"vacuum_step_hafnia_less_silica_eV": -0.234, "slab_gap_eV": 4.031, "highest_filled_state_shares": {"O": 0.95, "Si": 0.0, "Hf": 0.05, "P": 0.0, "Li": 0.0}, "lowest_empty_state_shares": {"O": 0.38, "Si": 0.0, "Hf": 0.62, "P": 0.0, "Li": 0.0}, "threshold_shift_V": -1.194, "largest_force_left_eV_per_angstrom": 0.094, "dopants": {"Li": {"effective_coordination_number": 3.01, "oxygen_bond_angstrom": 1.949, "share_of_its_oxygens_on_Si": 0.17, "share_of_its_oxygens_on_Hf": 1.0}, "P": {"effective_coordination_number": 3.94, "oxygen_bond_angstrom": 1.536, "share_of_its_oxygens_on_Si": 0.25, "share_of_its_oxygens_on_Hf": 0.71}}, "Si_O_Si_bridges": 44, "oxygens_on_one_Si": 8, "O_O_bonds": 0}, "structure_from_the_learned_potentials": {"cell_angstrom": [10.5, 10.5, 30.0], "elements": "O Si Si Si O O O Si O O O Si Si O Si O Si Si Si O Si O O Si O O O Si Si O O O O O Si O O Si O O Si O O O O Si O O Si O O O O Si O Si O O O Si Si O O Si O O O O O O O O O O O O O O O Hf O O O Hf O O O Hf O O Hf O Hf O O O O Hf O O O Hf O O Hf O O Hf Hf Hf O O O Hf O Hf O O O O O Hf Hf Hf Hf O O O Hf Hf O O Hf O O O Hf Hf Hf O Hf O O O O P P O O P O Li O P O O Li O O O P P O O O O O O", "tags": "001111000001101110010001101001100011101001111100110101001111100011011110122121111112121212212111211222211221211221212212121221111222122211212221111111111111111111111111", "positions_angstrom": [[3.377, 3.662, 6.087], [4.443, 4.417, 7.07], [7.008, 6.342, 9.262], [3.85, 1.366, 12.319], [9.185, 3.944, 14.433], [2.002, 5.451, 13.022], [4.053, 10.207, 8.535], [3.452, 9.07, 7.532], [10.32, 10.194, 5.9], [0.429, 7.787, 7.183], [9.6, 4.135, 7.398], [3.279, 8.932, 12.252], [4.752, 10.176, 10.026], [0.727, 4.237, 5.443], [5.853, 3.144, 12.574], [4.182, 1.014, 10.761], [1.118, 6.832, 12.92], [1.226, 7.245, 8.532], [0.24, 4.218, 8.517], [3.0, 2.757, 12.568], [5.361, 7.169, 7.015], [0.87, 9.965, 8.355], [9.397, 2.346, 5.409], [9.551, 7.473, 10.818], [0.647, 1.372, 10.246], [4.699, 8.564, 6.628], [7.869, 0.417, 12.203], [9.644, 3.925, 5.811], [10.428, 0.563, 9.03], [1.894, 8.118, 12.28], [8.962, 0.105, 9.636], [4.219, 6.012, 6.948], [7.773, 5.666, 8.042], [6.551, 6.678, 6.023], [0.132, 2.77, 10.915], [5.244, 4.399, 13.451], [9.869, 3.617, 9.763], [0.819, 9.331, 6.855], [5.422, 3.214, 11.017], [2.749, 7.837, 8.37], [1.814, 3.294, 6.289], [8.25, 6.722, 10.206], [3.197, 10.457, 12.861], [5.244, 1.72, 13.107], [8.579, 1.488, 14.526], [2.535, 4.249, 12.025], [6.019, 4.172, 6.678], [0.948, 5.666, 8.628], [7.946, 10.104, 10.807], [6.4, 10.008, 10.168], [9.992, 1.498, 7.777], [10.292, 6.649, 12.02], [1.41, 1.772, 5.879], [4.76, 4.367, 10.074], [2.364, 9.515, 6.404], [7.235, 5.285, 6.533], [8.055, 6.096, 13.525], [1.296, 3.835, 11.13], [0.282, 7.795, 9.788], [8.764, 2.68, 13.436], [5.557, 5.207, 14.813], [4.112, 3.984, 8.595], [5.928, 7.349, 8.543], [10.37, 1.303, 6.195], [6.0, 5.38, 10.043], [9.901, 2.467, 12.316], [1.483, 3.366, 7.887], [8.773, 8.79, 11.394], [4.01, 8.953, 10.82], [7.434, 3.18, 12.708], [3.58, 4.959, 11.018], [8.346, 4.826, 5.416], [1.566, 3.145, 19.531], [3.45, 5.282, 22.773], [10.449, 0.03, 22.77], [8.754, 1.102, 20.881], [6.948, 7.809, 22.583], [2.904, 1.298, 16.112], [10.364, 8.596, 16.535], [3.589, 6.407, 20.045], [4.336, 4.986, 15.836], [5.427, 10.312, 17.424], [1.747, 1.101, 20.993], [10.45, 3.808, 24.159], [9.007, 8.294, 19.218], [8.698, 2.514, 24.53], [5.148, 1.411, 20.88], [1.699, 1.144, 23.053], [0.721, 9.081, 19.933], [5.198, 7.766, 24.538], [3.45, 3.806, 24.156], [3.703, 6.053, 18.021], [5.201, 1.143, 23.053], [0.154, 6.078, 18.699], [1.764, 6.437, 20.91], [5.7, 6.818, 14.696], [3.448, 2.555, 22.569], [10.102, 9.657, 18.306], [3.34, 1.158, 18.922], [1.703, 4.954, 24.59], [3.449, 0.028, 22.767], [8.699, 6.4, 23.07], [1.698, 2.514, 24.523], [8.699, 3.966, 17.604], [10.49, 5.057, 17.082], [8.7, 10.21, 24.587], [10.45, 5.284, 22.777], [7.101, 7.589, 20.016], [10.448, 9.063, 24.165], [6.941, 0.832, 20.092], [1.84, 9.966, 17.854], [5.199, 2.512, 24.525], [10.442, 2.559, 22.572], [8.137, 10.071, 14.022], [5.2, 4.953, 24.588], [10.413, 7.186, 20.334], [10.44, 7.81, 22.584], [8.697, 7.767, 24.545], [10.495, 1.146, 18.641], [6.948, 2.557, 22.57], [7.419, 9.649, 15.925], [8.699, 1.147, 23.055], [2.535, 9.966, 19.804], [5.202, 6.395, 23.066], [6.951, 3.806, 24.158], [6.6, 9.428, 20.319], [5.425, 6.592, 20.833], [7.09, 2.724, 19.114], [3.443, 10.073, 16.574], [3.449, 9.062, 24.162], [6.951, 5.282, 22.775], [1.7, 10.209, 24.584], [10.451, 2.258, 20.409], [5.198, 10.209, 24.584], [1.697, 7.767, 24.537], [8.701, 4.955, 24.591], [1.82, 2.072, 17.66], [3.442, 2.584, 20.435], [6.95, 9.061, 24.164], [4.134, 4.366, 20.22], [1.7, 6.396, 23.067], [6.95, 0.029, 22.77], [3.447, 7.807, 22.581], [8.641, 6.593, 21.005], [3.61, 8.396, 19.579], [6.802, 9.605, 17.356], [8.365, 5.291, 14.705], [3.213, 3.615, 17.52], [4.225, 7.932, 13.142], [8.012, 3.959, 18.988], [7.22, 5.229, 19.246], [9.164, 2.518, 16.343], [4.661, 8.98, 15.32], [5.306, 8.215, 14.204], [6.708, 8.185, 17.92], [6.477, 8.912, 13.553], [6.016, 4.653, 20.646], [9.183, 3.776, 20.014], [10.046, 9.449, 14.242], [0.473, 3.141, 16.702], [3.261, 5.025, 16.983], [0.541, 8.682, 15.155], [1.922, 5.466, 16.395], [0.703, 7.272, 14.466], [7.012, 4.737, 15.391], [1.93, 9.269, 15.26], [9.204, 5.941, 15.808], [7.845, 10.494, 18.18]]}, "structure_after_r2SCAN": {"cell_angstrom": [10.5, 10.5, 30.0], "elements": "O Si Si Si O O O Si O O O Si Si O Si O Si Si Si O Si O O Si O O O Si Si O O O O O Si O O Si O O Si O O O O Si O O Si O O O O Si O Si O O O Si Si O O Si O O O O O O O O O O O O O O O Hf O O O Hf O O O Hf O O Hf O Hf O O O O Hf O O O Hf O O Hf O O Hf Hf Hf O O O Hf O Hf O O O O O Hf Hf Hf Hf O O O Hf Hf O O Hf O O O Hf Hf Hf O Hf O O O O P P O O P O Li O P O O Li O O O P P O O O O O O", "tags": "001111000001101110010001101001100011101001111100110101001111100011011110122121111112121212212111211222211221211221212212121221111222122211212221111111111111111111111111", "positions_angstrom": [[3.377, 3.662, 6.087], [4.443, 4.417, 7.07], [7.024, 6.365, 9.257], [3.928, 1.302, 12.316], [9.362, 3.84, 14.45], [2.02, 5.305, 12.927], [4.053, 10.207, 8.535], [3.452, 9.07, 7.532], [10.32, 10.194, 5.9], [0.429, 7.787, 7.183], [9.6, 4.135, 7.398], [3.384, 8.861, 12.232], [4.795, 10.158, 10.007], [0.727, 4.237, 5.443], [6.027, 3.053, 12.481], [4.231, 0.994, 10.742], [1.215, 6.72, 12.816], [1.226, 7.245, 8.532], [0.24, 4.218, 8.517], [3.06, 2.674, 12.58], [5.361, 7.169, 7.015], [0.87, 9.965, 8.355], [9.397, 2.346, 5.409], [9.591, 7.484, 10.816], [0.665, 1.328, 10.237], [4.699, 8.564, 6.628], [7.965, 0.447, 12.156], [9.644, 3.925, 5.811], [10.428, 0.563, 9.03], [2.036, 7.984, 12.189], [8.98, 0.04, 9.598], [4.219, 6.012, 6.948], [7.773, 5.666, 8.042], [6.551, 6.678, 6.023], [0.236, 2.756, 10.881], [5.452, 4.354, 13.299], [9.905, 3.617, 9.786], [0.819, 9.331, 6.855], [5.613, 3.131, 10.91], [2.749, 7.837, 8.37], [1.814, 3.294, 6.289], [8.258, 6.822, 10.172], [3.284, 10.385, 12.828], [5.345, 1.676, 13.04], [8.847, 1.322, 14.452], [2.63, 4.137, 11.967], [6.019, 4.172, 6.678], [0.948, 5.666, 8.628], [7.984, 10.095, 10.797], [6.445, 9.99, 10.152], [9.992, 1.498, 7.777], [10.371, 6.589, 11.928], [1.41, 1.772, 5.879], [4.863, 4.306, 10.055], [2.364, 9.515, 6.404], [7.235, 5.285, 6.533], [8.318, 6.026, 13.546], [1.504, 3.714, 10.929], [0.291, 7.827, 9.767], [8.942, 2.588, 13.439], [5.766, 5.142, 14.666], [4.112, 3.984, 8.595], [5.928, 7.349, 8.543], [10.37, 1.303, 6.195], [6.055, 5.373, 10.037], [10.102, 2.498, 12.325], [1.483, 3.366, 7.887], [8.858, 8.807, 11.47], [4.095, 8.914, 10.787], [7.6, 3.062, 12.714], [3.732, 4.87, 11.056], [8.346, 4.826, 5.416], [2.067, 2.666, 19.451], [3.954, 4.662, 22.608], [10.953, -0.59, 22.605], [9.272, 0.525, 20.692], [7.453, 7.189, 22.417], [3.162, 0.937, 16.036], [10.606, 8.43, 16.375], [4.058, 5.898, 19.972], [4.527, 4.92, 15.648], [5.974, 9.967, 17.475], [2.254, 0.567, 20.824], [10.954, 3.188, 23.993], [9.496, 7.753, 19.076], [9.202, 1.894, 24.365], [5.6, 0.784, 20.688], [2.204, 0.524, 22.887], [1.167, 8.58, 19.925], [5.703, 7.146, 24.373], [3.954, 3.186, 23.99], [3.963, 5.756, 17.93], [5.705, 0.523, 22.887], [0.538, 5.512, 18.572], [2.22, 5.848, 20.764], [5.928, 6.744, 14.533], [3.952, 1.935, 22.404], [10.582, 9.192, 18.247], [3.714, 0.583, 18.622], [2.208, 4.334, 24.424], [3.954, -0.592, 22.602], [9.204, 5.78, 22.904], [2.203, 1.894, 24.358], [9.019, 3.477, 17.392], [10.733, 4.714, 16.887], [9.204, 9.59, 24.421], [10.954, 4.664, 22.612], [7.615, 7.02, 19.857], [10.953, 8.443, 24.0], [7.43, 0.271, 19.925], [2.315, 9.13, 17.792], [5.704, 1.892, 24.359], [10.946, 1.939, 22.406], [8.422, 9.902, 13.868], [5.704, 4.333, 24.423], [10.895, 6.666, 20.213], [10.945, 7.19, 22.418], [9.201, 7.147, 24.379], [11.05, 0.689, 18.461], [7.452, 1.937, 22.405], [7.783, 9.386, 15.744], [9.203, 0.527, 22.89], [2.981, 9.394, 19.7], [5.706, 5.775, 22.901], [7.455, 3.186, 23.992], [7.124, 8.869, 20.13], [5.933, 5.996, 20.68], [7.5, 2.212, 18.985], [3.859, 9.833, 16.69], [3.954, 8.442, 23.996], [7.456, 4.662, 22.609], [2.205, 9.589, 24.418], [10.933, 1.739, 20.271], [5.703, 9.589, 24.419], [2.201, 7.147, 24.371], [9.206, 4.335, 24.425], [2.183, 1.873, 17.511], [3.953, 1.992, 20.276], [7.454, 8.441, 23.999], [4.588, 3.786, 20.011], [2.204, 5.776, 22.901], [7.455, -0.591, 22.605], [3.952, 7.187, 22.416], [9.134, 6.026, 20.843], [4.14, 7.886, 19.625], [7.3, 9.204, 17.224], [8.553, 5.197, 14.728], [3.52, 3.384, 17.257], [4.375, 7.898, 13.104], [8.432, 3.429, 18.815], [7.684, 4.719, 19.097], [9.54, 2.027, 16.263], [5.001, 8.911, 15.268], [5.533, 8.155, 14.09], [7.221, 7.755, 17.674], [6.675, 8.842, 13.377], [6.436, 4.116, 20.397], [9.648, 3.203, 19.776], [10.353, 9.352, 14.099], [0.806, 2.819, 16.519], [3.5, 4.83, 16.817], [0.824, 8.547, 15.023], [2.15, 5.254, 16.255], [0.851, 7.111, 14.363], [7.171, 4.645, 15.326], [2.225, 9.053, 15.123], [9.352, 5.802, 15.878], [8.418, 10.02, 18.039]]}, "run_times": ["melt and quench of 2 cells with the learned potential PET-MAD, 64 runs (168 atoms): 2,181 to 4,657 s each on 4 vCPUs (AMD EPYC, Intel Xeon).", "r²SCAN relaxation, 128 runs (168 atoms): 106 to 568 s each on 16 vCPUs (AMD EPYC, Intel Xeon).", "HSE06 single point, 4 runs (168 atoms): 390 to 736 s each on 16 vCPUs (AMD EPYC, Intel Xeon)."]}